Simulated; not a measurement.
{"formula": "C22H14Br2N2", "space_group": "Pnc2", "property": "effective masses", "method": {"name": "r²SCAN+rVV10 without spin–orbit coupling or phonons, as the bare bands' conductivity masses, averaged over each edge's carriers at 300 K", "program": "The DFT code and BoltzTraP2 26.3.1"}, "notes": ["A carrier's mass is the harmonic mean over directions.", "The distance to the next band is the least at one k-point, among the states within 0.1 eV of the edge.", "A density-of-states mass gives the effective density of states at 300 K, and can lie under the conductivity mass where a band isn't parabolic.", "Values are capped at 50 mₑ. A heavier mass is only rough, and the interpolation's noise can make it far too light.", "Coordinates of k are in the reciprocal axes of the conventional cell.", "The remaining notes are on the crystal's structure and ground state.", "In a crystal of molecules, the gap in r²SCAN+rVV10 was typically 35 to 45% narrower than by G₀W₀ in our tests."], "values": {"electron_mass_mₑ": 13, "electron_masses_by_direction_mₑ": {"along a": 4.8, "along c": "over 50", "along b": "over 50"}, "electron_density_of_states_mass_mₑ": 12, "effective_density_of_conduction_states_at_300_K_per_cm3": 9.8e+20, "conduction_bottom_at": "zone-boundary point k = (0.5, 0, 0)", "distance_to_the_next_conduction_band_eV": 0.0, "hole_mass_mₑ": 4.5, "hole_masses_by_direction_mₑ": {"along a": 2.7, "along b": 5.6, "along c": 8.4}, "hole_density_of_states_mass_mₑ": 3.5, "effective_density_of_valence_states_at_300_K_per_cm3": 1.6e+20, "valence_top_at": "Γ", "distance_to_the_next_valence_band_eV": 0.0}, "structure": {"cell": {"a": 7.677, "b": 11.118, "c": 10.311}, "sites": [["C", "4c", 0.0465, 0.1409, 0], ["C", "4c", 0.0423, 0.6387, 0.2694], ["C", "4c", 0.0602, 0.0522, 0.0967], ["C", "4c", 0.0908, 0.6387, 0.3999], ["C", "4c", 0.1717, 0.232, 0.9977], ["C", "4c", 0.168, 0.6326, 0.1729], ["C", "4c", 0.1976, 0.0636, 0.1841], ["C", "4c", 0.2678, 0.6365, 0.4321], ["C", "4c", 0.3163, 0.1574, 0.1733], ["C", "4c", 0.3436, 0.6284, 0.205], ["C", "4c", 0.393, 0.6319, 0.335], ["H", "4c", 0.0948, 0.1387, 0.744], ["H", "4c", 0.1279, 0.6296, 0.0722], ["H", "4c", 0.1623, 0.1979, 0.4246], ["H", "4c", 0.3073, 0.64, 0.5331], ["H", "4c", 0.4248, 0.1646, 0.2404], ["H", "4c", 0.4425, 0.6245, 0.1301], ["H", "4c", 0.4702, 0.13, 0.8609], ["N", "4c", 0.3035, 0.2406, 0.0809], ["Br", "4c", 0.2342, 0.553, 0.8154]], "relaxed_in": "r²SCAN+rVV10", "starting_structure": "a measured one from the Crystallography Open Database"}, "ground_state": {"method": "r²SCAN+rVV10", "program": "dft", "energy_above_hull_meV_per_atom": 289, "magnetic_order": "none"}, "notes_on_the_results": {"notes": ["Electrons, whose edge lies at the zone-boundary point k = (0.5, 0, 0): 4.81 mₑ along a, 100 along c and 200 along b, with a harmonic mean of 13.5. Their density-of-states mass, with all bands and valleys, is 11.5 mₑ. At the edge's own wavevector, the next band lies 0.03 eV higher. Among the states within 0.1 eV of the edge, that vertical distance falls to zero."], "on_the_method": {"known_error": "We have no test on crystals of molecules or on bands as narrow as its electrons' and holes', whose masses depend strongly on the functional, and whose real carriers often hop as small polarons."}}, "run_times": {"this_property": ["r²SCAN+rVV10 single point with band energies, 6 runs (80 atoms, 12 k-points): from 7 s (bands at 1 k-point) to 5.1 min (bands at 320 k-points) on 16 vCPUs, summing to 11 min.", "BoltzTraP2, band interpolation and Boltzmann transport (80 atoms, 10 bands, 153 irreducible k-points): 3 s on 4 vCPUs (AMD EPYC).", "Together these used 2.9 vCPU-hours."]}}